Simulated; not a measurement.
{"formula": "CsRb2CdCl5", "space_group": "I4/mcm", "property": "band gap", "method": {"name": "HSE06, without phonons or spin–orbit coupling, but for the values that name the coupling", "program": "dft"}, "notes": ["Coordinates of k are in the reciprocal axes of the conventional cell."], "structure": {"cell": {"a": 8.742, "c": 14.898}, "sites": [["Cs", "4a", 0, 0, 0.25], ["Rb", "8h", 0.1569, 0.6569, 0], ["Cd", "4b", 0, 0.5, 0.25], ["Cl", "4c", 0, 0, 0], ["Cl", "16l", 0.1534, 0.6534, 0.3546]], "relaxed_in": "r²SCAN+rVV10", "starting_structure": "a calculated one from the Alexandria database"}, "values": {"band_gap_eV": 4.84, "gap_type": "indirect", "valence_top_at": "zone-boundary point k = (0, 0, 1)", "conduction_bottom_at": "Γ", "least_direct_gap_eV": 4.88, "least_direct_gap_at": "Γ", "band_gap_with_spin_orbit_eV": 4.83}, "ground_state": {"method": "r²SCAN+rVV10", "program": "dft", "energy_above_hull_meV_per_atom": 28, "band_gap_eV": 3.99, "magnetic_order": "none"}, "notes_on_the_results": {"notes": ["The gap with spin–orbit coupling is HSE06's, less the 0.01 eV that the coupling takes from the gap in r²SCAN on this structure."], "on_the_method": {"known_error": "In our tests on ten ionic halides to which it gave 4 to 6 eV, HSE06 was 1.1 to 2.6 eV narrower than the measured band gap."}}, "run_times": {"this_property": ["HSE06 single point with band energies (18 atoms, 16 k-points, bands at 2 k-points): 47 s on 16 vCPUs (Intel Xeon).", "r²SCAN single point, 2 runs (18 atoms): 21 s (16 k-points) and 35 s (75 k-points) on 4 vCPUs (Intel Xeon).", "r²SCAN single point with band energies (18 atoms, 16 k-points, bands at 37 k-points): 25 s on 16 vCPUs (Intel Xeon).", "r²SCAN single point with band energies (18 atoms, 16 k-points, bands at 13 k-points): 31 s on 4 vCPUs (Intel Xeon).", "r²SCAN+SOC single point with band energies (18 atoms, 16 k-points, with a search for the band edges over many further k-points): 29 s on 16 vCPUs (Intel Xeon).", "Together these used 33 vCPU-minutes.", "Of these, the runs added for a study of the band edges with spin–orbit coupling (methods run: r²SCAN, r²SCAN+SOC) used 20 vCPU-minutes.", "A calculation may also rest on runs that weren't added for it."]}}